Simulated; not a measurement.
{"series": "The ions of Ti(NH2)X, in the gas", "what_changes": "the ligand X", "about": "These values are gathered from the members' own records, and the series may have further members that aren't given here. A pair of members is compared in the methods that have both. The methods disagree on it if two put it in opposite orders, each by more than any stated margin, and it's otherwise too close to tell if one is within that margin. Signs are counted likewise. A percentage is null where the mean size is within the margin. Agreement between methods doesn't show that they're right.", "quantities": [{"quantity": "the vertical ionisation energy, in eV", "methods_and_checks": ["Single points in PySCF, in a triple-zeta basis with diffuse functions (quadruple zeta for CCSD(T)), on ωB97X-D3(BJ) structures, with a shared spin–orbit shift and, unless the value is vertical, zero-point energy. A member may never have been made. The check that follows covers only the members that are marked as within it. On 24 measured vertical ionisation energies of transition metals' compounds (d⁰ and d¹⁰ halides and oxides, metallocenes and two carbonyls), ωB97M-V is off by a mean of 0.22 eV (2.3%), which passes the limit of 5% that was set beforehand, as do its trends."], "members": [{"member": "TiCp(NH2) (X = Cp)", "ωB97M-V": 6.09, "PBE0-D3(BJ)": 6.07, "r²SCAN-D4": 6.09, "B2GP-PLYP-D3(BJ)": 6.05, "CCSD(T)": 6.14}, {"member": "TiF(NH2) (X = F)", "ωB97M-V": 7.16, "PBE0-D3(BJ)": 7.21, "r²SCAN-D4": 7.19, "B2GP-PLYP-D3(BJ)": 7.18, "CCSD(T)": 7.2}, {"member": "TiCl(NH2) (X = Cl)", "ωB97M-V": 7.39, "PBE0-D3(BJ)": 7.38, "r²SCAN-D4": 7.33, "B2GP-PLYP-D3(BJ)": 7.36, "CCSD(T)": 7.39}, {"member": "Ti(NH2)2 (X = NH2, amido)", "ωB97M-V": 6.45, "PBE0-D3(BJ)": 6.48, "r²SCAN-D4": 6.48, "B2GP-PLYP-D3(BJ)": 6.46, "CCSD(T)": 6.5}, {"member": "Ti(NH2)(NMe2) (X = NMe2, dimethylamido)", "note": "Ti(NH2)(NMe2) keeps 1 imaginary mode, of up to 124i cm⁻¹, which pushing the atoms that way didn't remove.", "ωB97M-V": 6.07, "PBE0-D3(BJ)": 6.09, "r²SCAN-D4": 6.1, "B2GP-PLYP-D3(BJ)": 6.03, "CCSD(T)": 6.1}], "agreement": {"margin": 0.05, "all methods": {"on_each_member's_sign": {"agree": 5, "disagree": 0}, "on_each_pair's_order": {"agree": 9, "disagree": 0, "too_close_to_tell": 1}}, "PBE0-D3(BJ) against ωB97M-V": {"on_each_member's_sign": {"agree": 5, "disagree": 0}, "on_each_pair's_order": {"agree": 9, "disagree": 0, "too_close_to_tell": 1}, "mean_difference": 0.014, "mean_absolute_difference_as_percent_of_the_mean_size": 0.4, "mean_absolute_difference_in_changes_between_members_as_percent_of_their_mean_size": 4.9}, "r²SCAN-D4 against ωB97M-V": {"on_each_member's_sign": {"agree": 5, "disagree": 0}, "on_each_pair's_order": {"agree": 9, "disagree": 0, "too_close_to_tell": 1}, "mean_difference": 0.006, "mean_absolute_difference_as_percent_of_the_mean_size": 0.5, "mean_absolute_difference_in_changes_between_members_as_percent_of_their_mean_size": 5.7}, "B2GP-PLYP-D3(BJ) against ωB97M-V": {"on_each_member's_sign": {"agree": 5, "disagree": 0}, "on_each_pair's_order": {"agree": 9, "disagree": 0, "too_close_to_tell": 1}, "mean_difference": -0.016, "mean_absolute_difference_as_percent_of_the_mean_size": 0.4, "mean_absolute_difference_in_changes_between_members_as_percent_of_their_mean_size": 4.6}, "CCSD(T) against ωB97M-V": {"on_each_member's_sign": {"agree": 5, "disagree": 0}, "on_each_pair's_order": {"agree": 9, "disagree": 0, "too_close_to_tell": 1}, "mean_difference": 0.034, "mean_absolute_difference_as_percent_of_the_mean_size": 0.5, "mean_absolute_difference_in_changes_between_members_as_percent_of_their_mean_size": 3.2}}}, {"quantity": "the adiabatic ionisation energy, in eV", "methods_and_checks": ["Single points in PySCF, in a triple-zeta basis with diffuse functions (quadruple zeta for CCSD(T)), on ωB97X-D3(BJ) structures, with a shared spin–orbit shift and, unless the value is vertical, zero-point energy. A member may never have been made. Each ion has the lowest form that any start reached. Other isomers weren't searched for, and may lie lower. The check that follows covers only the members that are marked as within it. On 23 measured adiabatic ionisation energies of transition metals' compounds (small oxides, carbonyls, Cp compounds and three monofluorides), ωB97M-V is off by a mean of 0.22 eV (2.9%), which passes the limit of 5% that was set beforehand, as do its trends."], "members": [{"member": "TiCp(NH2) (X = Cp)", "ωB97M-V": 6.0, "PBE0-D3(BJ)": 5.98, "r²SCAN-D4": 6.0, "B2GP-PLYP-D3(BJ)": 5.98, "CCSD(T)": 6.04}, {"member": "TiF(NH2) (X = F)", "ωB97M-V": 6.99, "PBE0-D3(BJ)": 7.01, "r²SCAN-D4": 7.01, "B2GP-PLYP-D3(BJ)": 7.02, "CCSD(T)": 7.04}, {"member": "TiCl(NH2) (X = Cl)", "ωB97M-V": 7.18, "PBE0-D3(BJ)": 7.15, "r²SCAN-D4": 7.11, "B2GP-PLYP-D3(BJ)": 7.15, "CCSD(T)": 7.17}, {"member": "Ti(NH2)2 (X = NH2, amido)", "ωB97M-V": 6.32, "PBE0-D3(BJ)": 6.34, "r²SCAN-D4": 6.36, "B2GP-PLYP-D3(BJ)": 6.34, "CCSD(T)": 6.39}, {"member": "Ti(NH2)(NMe2) (X = NMe2, dimethylamido)", "note": "Ti(NH2)(NMe2) keeps 1 imaginary mode, of up to 124i cm⁻¹, which pushing the atoms that way didn't remove.", "ωB97M-V": 5.99, "PBE0-D3(BJ)": 6.01, "r²SCAN-D4": 6.05, "B2GP-PLYP-D3(BJ)": 5.96, "CCSD(T)": 6.04}], "agreement": {"margin": 0.05, "all methods": {"on_each_member's_sign": {"agree": 5, "disagree": 0}, "on_each_pair's_order": {"agree": 9, "disagree": 0, "too_close_to_tell": 1}}, "PBE0-D3(BJ) against ωB97M-V": {"on_each_member's_sign": {"agree": 5, "disagree": 0}, "on_each_pair's_order": {"agree": 9, "disagree": 0, "too_close_to_tell": 1}, "mean_difference": 0.002, "mean_absolute_difference_as_percent_of_the_mean_size": 0.3, "mean_absolute_difference_in_changes_between_members_as_percent_of_their_mean_size": 4.2}, "r²SCAN-D4 against ωB97M-V": {"on_each_member's_sign": {"agree": 5, "disagree": 0}, "on_each_pair's_order": {"agree": 9, "disagree": 0, "too_close_to_tell": 1}, "mean_difference": 0.01, "mean_absolute_difference_as_percent_of_the_mean_size": 0.6, "mean_absolute_difference_in_changes_between_members_as_percent_of_their_mean_size": 8.9}, "B2GP-PLYP-D3(BJ) against ωB97M-V": {"on_each_member's_sign": {"agree": 5, "disagree": 0}, "on_each_pair's_order": {"agree": 9, "disagree": 0, "too_close_to_tell": 1}, "mean_difference": -0.006, "mean_absolute_difference_as_percent_of_the_mean_size": 0.4, "mean_absolute_difference_in_changes_between_members_as_percent_of_their_mean_size": 5.0}, "CCSD(T) against ωB97M-V": {"on_each_member's_sign": {"agree": 5, "disagree": 0}, "on_each_pair's_order": {"agree": 9, "disagree": 0, "too_close_to_tell": 1}, "mean_difference": 0.04, "mean_absolute_difference_as_percent_of_the_mean_size": 0.7, "mean_absolute_difference_in_changes_between_members_as_percent_of_their_mean_size": 5.0}}}, {"quantity": "the adiabatic electron affinity, in eV", "methods_and_checks": ["Single points in PySCF, in a triple-zeta basis with diffuse functions (quadruple zeta for CCSD(T)), on ωB97X-D3(BJ) structures, with a shared spin–orbit shift and, unless the value is vertical, zero-point energy. A member may never have been made. Each ion has the lowest form that any start reached. Other isomers weren't searched for, and may lie lower. The check that follows covers only the members that are marked as within it. On 36 measured adiabatic electron affinities of transition metals' compounds (mostly oxides and carbonyls, with only two halides), ωB97M-V is off by a mean of 0.20 eV (9.8%), which passes the limit of 12% that was set beforehand, as do its trends."], "members": [{"member": "TiCp(NH2) (X = Cp)", "note": "In ωB97M-V the anion lies above the neutral and a free electron, so it's at best metastable. The methods disagree on the spin of TiCp(NH2)⁻: the quartet is lower in PBE0-D3(BJ) and r²SCAN-D4, by up to 0.16 eV. The relaxed TiCp(NH2)⁻ is taken as the doublet in every method. TiCp(NH2)⁻ holds its electron so weakly that more diffuse functions might bind it markedly more. Its own record has more doubts.", "ωB97M-V": 0.0, "PBE0-D3(BJ)": 0.0, "r²SCAN-D4": 0.05, "B2GP-PLYP-D3(BJ)": -0.11, "CCSD(T)": 0.02}, {"member": "TiF(NH2) (X = F)", "note": "In the reference determinant of CCSD(T), TiF(NH2)⁻ is a mixture of spins (⟨S²⟩ is 0.97, against 0.75 for a pure doublet), which makes CCSD(T) and B2GP-PLYP-D3(BJ) less sure.", "ωB97M-V": 0.7, "PBE0-D3(BJ)": 0.55, "r²SCAN-D4": 0.5, "B2GP-PLYP-D3(BJ)": 0.55, "CCSD(T)": 0.79}, {"member": "TiCl(NH2) (X = Cl)", "note": "In the reference determinant of CCSD(T), TiCl(NH2)⁻ is a mixture of spins (⟨S²⟩ is 1.03, against 0.75 for a pure doublet), which makes CCSD(T) and B2GP-PLYP-D3(BJ) less sure.", "ωB97M-V": 0.88, "PBE0-D3(BJ)": 0.67, "r²SCAN-D4": 0.66, "B2GP-PLYP-D3(BJ)": 0.67, "CCSD(T)": 0.93}, {"member": "Ti(NH2)2 (X = NH2, amido)", "note": "In the reference determinant of CCSD(T), Ti(NH2)2⁻ is a mixture of spins (⟨S²⟩ is 1.18, against 0.75 for a pure doublet), which makes CCSD(T) and B2GP-PLYP-D3(BJ) less sure.", "ωB97M-V": 0.42, "PBE0-D3(BJ)": 0.32, "r²SCAN-D4": 0.27, "B2GP-PLYP-D3(BJ)": 0.3, "CCSD(T)": 0.53}, {"member": "Ti(NH2)(NMe2) (X = NMe2, dimethylamido)", "note": "Ti(NH2)(NMe2) keeps 1 imaginary mode, of up to 124i cm⁻¹, which pushing the atoms that way didn't remove. In the reference determinant of CCSD(T), Ti(NH2)(NMe2)⁻ is a mixture of spins (⟨S²⟩ is 1.21, against 0.75 for a pure doublet), which makes CCSD(T) and B2GP-PLYP-D3(BJ) less sure.", "ωB97M-V": 0.4, "PBE0-D3(BJ)": 0.27, "r²SCAN-D4": 0.21, "B2GP-PLYP-D3(BJ)": 0.22, "CCSD(T)": 0.46}], "agreement": {"margin": 0.05, "all methods": {"on_each_member's_sign": {"agree": 4, "disagree": 0, "too_close_to_tell": 1}, "on_each_pair's_order": {"agree": 9, "disagree": 0, "too_close_to_tell": 1}}, "PBE0-D3(BJ) against ωB97M-V": {"on_each_member's_sign": {"agree": 4, "disagree": 0, "too_close_to_tell": 1}, "on_each_pair's_order": {"agree": 9, "disagree": 0, "too_close_to_tell": 1}, "mean_difference": -0.118, "mean_absolute_difference_as_percent_of_the_mean_size": 24.6, "mean_absolute_difference_in_changes_between_members_as_percent_of_their_mean_size": 22.8}, "r²SCAN-D4 against ωB97M-V": {"on_each_member's_sign": {"agree": 4, "disagree": 0, "too_close_to_tell": 1}, "on_each_pair's_order": {"agree": 9, "disagree": 0, "too_close_to_tell": 1}, "mean_difference": -0.142, "mean_absolute_difference_as_percent_of_the_mean_size": 33.8, "mean_absolute_difference_in_changes_between_members_as_percent_of_their_mean_size": 28.6}, "B2GP-PLYP-D3(BJ) against ωB97M-V": {"on_each_member's_sign": {"agree": 4, "disagree": 0, "too_close_to_tell": 1}, "on_each_pair's_order": {"agree": 9, "disagree": 0, "too_close_to_tell": 1}, "mean_difference": -0.154, "mean_absolute_difference_as_percent_of_the_mean_size": 32.1, "mean_absolute_difference_in_changes_between_members_as_percent_of_their_mean_size": 12.6}, "CCSD(T) against ωB97M-V": {"on_each_member's_sign": {"agree": 4, "disagree": 0, "too_close_to_tell": 1}, "on_each_pair's_order": {"agree": 9, "disagree": 0, "too_close_to_tell": 1}, "mean_difference": 0.066, "mean_absolute_difference_as_percent_of_the_mean_size": 13.8, "mean_absolute_difference_in_changes_between_members_as_percent_of_their_mean_size": 10.7}}}, {"quantity": "the peak of the total cross section for ionisation by electrons, in Å²", "methods_and_checks": ["The binary-encounter-Bethe (BEB) model, on PySCF's Hartree–Fock orbitals with its threshold moved to DFT's ionisation energy, or on G₀W₀'s levels from ωB97X-D3(BJ). Both have core potentials beyond Ne. On 1 measured peak cross section of a transition metal's compound, BEB on Hartree–Fock's levels is off by 0.30 Å² (2.0%), but that is too few to judge."], "members": [{"member": "TiCp(NH2) (X = Cp)", "BEB on Hartree–Fock's levels": 17.5, "BEB on G₀W₀'s levels": 19.8}, {"member": "TiF(NH2) (X = F)", "BEB on Hartree–Fock's levels": 7.14, "BEB on G₀W₀'s levels": 8.38}, {"member": "TiCl(NH2) (X = Cl)", "BEB on Hartree–Fock's levels": 9.65, "BEB on G₀W₀'s levels": 10.9}, {"member": "Ti(NH2)2 (X = NH2, amido)", "BEB on Hartree–Fock's levels": 9.46, "BEB on G₀W₀'s levels": 10.9}, {"member": "Ti(NH2)(NMe2) (X = NMe2, dimethylamido)", "note": "Ti(NH2)(NMe2) keeps 1 imaginary mode, of up to 124i cm⁻¹, which pushing the atoms that way didn't remove.", "BEB on Hartree–Fock's levels": 14.6, "BEB on G₀W₀'s levels": 16.8}], "agreement": {"BEB on G₀W₀'s levels against BEB on Hartree–Fock's levels": {"on_each_member's_sign": {"agree": 5, "disagree": 0}, "on_each_pair's_order": {"agree": 9, "disagree": 0, "too_close_to_tell": 1}, "mean_difference": 1.69, "mean_absolute_difference_as_percent_of_the_mean_size": 14.4, "mean_absolute_difference_in_changes_between_members_as_percent_of_their_mean_size": 11.9}}}, {"quantity": "the mean static electronic polarisability, in Å³", "methods_and_checks": ["ωB97M-V without its VV10 term, in PySCF, with all electrons in x2c-TZVPPall and diffuse functions. The polarisability is the electronic part alone, from the dipole in small static fields. The check that follows covers only the members that are marked as within it. On 16 measured polarisabilities (of hydrides, halides, three metallocenes and OsO4), ωB97M-V is off by a mean of 0.31 Å³ (3.6%), which passes the limit of 6% that was set beforehand, as do its trends."], "members": [{"member": "TiCp(NH2) (X = Cp)", "ωB97M-V": 15.2}, {"member": "TiF(NH2) (X = F)", "ωB97M-V": 9.74}, {"member": "TiCl(NH2) (X = Cl)", "ωB97M-V": 11.0}, {"member": "Ti(NH2)2 (X = NH2, amido)", "ωB97M-V": 12.3}, {"member": "Ti(NH2)(NMe2) (X = NMe2, dimethylamido)", "note": "Ti(NH2)(NMe2) keeps 1 imaginary mode, of up to 124i cm⁻¹, which pushing the atoms that way didn't remove.", "ωB97M-V": 15.9}]}]}